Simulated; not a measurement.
{"formula": "PrErH2Cl4", "space_group": "P-6m2", "property": "a calculation that gave no result", "of": {"calculation": "the study of a defect in DD-RSH-CAM", "settings": {"put": "vacancy", "on": "H"}}, "method": {"name": "the study of a defect in DD-RSH-CAM, for the crystal as relaxed in r²SCAN+rVV10", "program": "VASP 6.6.1"}, "notes": ["The remaining notes are on the crystal's structure and ground state.", "Pr and Er are calculated as trivalent, with their 4f electrons held in the core, so those moments and levels are left out. Their PAW files are pslibrary's, regenerated with an added f projector that was set by agreement with VASP.", "The gap in r²SCAN+rVV10 is usually too narrow, but the 4f levels that are left out, above all Pr's and Tb's, can really lie inside a wide gap, and make the real one narrower still."], "structure": {"cell": {"a": 3.813, "c": 12.943}, "sites": [["Pr", "1a", 0, 0, 0], ["Er", "1b", 0, 0, 0.5], ["H", "1c", "1/3", "2/3", 0], ["H", "1f", "2/3", "1/3", 0.5], ["Cl", "2h", "1/3", "2/3", 0.3691], ["Cl", "2i", "2/3", "1/3", 0.1424]], "relaxed_in": "r²SCAN+rVV10", "starting_structure": "a calculated one from the Open Quantum Materials Database"}, "ground_state": {"method": "r²SCAN+rVV10", "program": "our DFT code", "energy_above_hull_meV_per_atom": 31, "magnetic_order_without_4f_moments": "none"}, "notes_on_the_results": {"notes": ["Not enough of the hybrid's runs finished soundly to give an energy."]}, "run_times": {"this_calculation": ["Our DFT code, r²SCAN DFPT permittivity and Born charges with their ground state (8 atoms, 72 k-points, 72-point k-mesh for the field's response in a reduced basis, 200-point k-mesh for the sum of the electric susceptibility): 2.7 min on 4 vCPUs (Intel Xeon).", "Our DFT code, RPA@r²SCAN dielectric matrix at one q-point with its ground state (8 atoms, 4 k-points, 680 empty bands, 150 eV screening cutoff): 11 s on 16 vCPUs (Intel Xeon).", "Our DFT code, DD-RSH-CAM single point (8 atoms, 50 k-points): 12 s on 16 vCPUs (AMD EPYC).", "Our DFT code, DD-RSH-CAM's screened stand-in single point with band energies (8 atoms, 50 k-points, bands at 1 k-point): 29 s on 16 vCPUs (Intel Xeon).", "Our DFT code, r²SCAN single point, 2 runs (8 atoms): 4 s (72 k-points) and 5 s (300 k-points) on 4 vCPUs (AMD EPYC).", "Our DFT code, r²SCAN single point with band energies, 3 runs (8 atoms): from 8 s (72 k-points, bands at 8 k-points) to 15 s (72 k-points, bands at 64 k-points) on 4 vCPUs (Intel Xeon), summing to 31 s.", "Our DFT code, HSE06 single point with band energies (8 atoms, 50 k-points, bands at 1 k-point): 13 s on 16 vCPUs (AMD EPYC).", "Our DFT code, r²SCAN DFPT Γ-point phonons, permittivity and Born charges with their ground state (8 atoms, 72 k-points, 72-point k-mesh for the field's response in a reduced basis, 200-point k-mesh for the sum of the electric susceptibility): 1.7 min on 4 vCPUs (AMD EPYC).", "pydefect, finite-size charge corrections, 6 runs: 2 to 3 s each on 4 vCPUs (Intel Xeon), summing to 14 s."]}}